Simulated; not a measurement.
{"material": "amorphous SiO₂/largely crystalline HfO₂ with an oxide layer of Mg, at 10.9×10¹⁴ cations/cm²", "family": "thinner and thicker dipole layers between amorphous silica and largely crystalline hafnia", "design": {"dopant": "Mg", "codopant": null, "share": 50, "cations": 12}, "added_cations_1e14_per_cm2": {"Mg": 10.88}, "method": "Learned potentials made this structure. NEP89 quenched the two films, and PET-MAD relaxed them, and then, with every mass set to 25 u, melted the middle of the stack at 5000 K, held it at 3200 K for 4.5 ps, cooled it to 1400 K in 9 ps and then to 100 K, and relaxed it. r²SCAN at 500 eV (PAW, Γ point, dipole correction) then relaxed it for up to 12 steps, towards 0.12 eV/Å. Atoms tagged 0 stayed where the potentials put them, and those tagged 2 moved as one body. The undoped stacks' and crystalline oxides' values were calculated beforehand in the DFT code, with the same PAW files. A threshold shift is the vacuum step of a blank, which is the same stack with a layer of HfO₂, less this stack's. The blank's layer has as many cations as this one. What HSE06 adds to the blank is taken from a blank with eight. No cell was tested for whether bonds still join the silica to the hafnia.", "check_against_measurements": "At this dose the method failed its check. With La, Al and Y, mean shifts from the blank were 0.37 V off, where predicting no shift gives 0.29, though the three came out in the measured order. From the stack with no layer, which wasn't the check's zero, they were 0.20 V off. The measured values were interpolated or scaled from other doses, and the other elements and quantities are unchecked at this one. Measured with Mg alone, in other stacks: −0.2 V (Ritzenthaler et al., ICICDT 2015) and −0.5 V (Sato et al., VLSI Symposium 2008), both at unknown doses.", "limits": "There is no silicon channel, gate metal or fixed charge, and the layer was put at the interface by hand. The potentials have no explicit long-range electrostatics. PET-MAD's energies favour large dipoles more than r²SCAN's do, so it probably exaggerates differences between layers. The slab's free faces can set its gap. The melt's height is fixed by an assumed volume for each oxide, which the added thickness mostly repeats.", "note": "This is one small glass. Its step scatters from glass to glass by 0.6 to 1.2 V, depending on the layer, so only the mean of many is a prediction. A state's shares are as the DFT code divides it among the atoms, and another division would give other shares.", "zero_of_the_shifts": "The blank only adds HfO₂ to HfO₂, which should shift nothing, yet its vacuum step lies 0.41 ± 0.05 V from that of the stack with no layer, for an unknown cause. So the zero of these shifts is unsure by about that much, and those from the blank were mostly more negative than the measured ones.", "threshold_shift_of_all_cells_V": {"mean": -0.498, "standard_error": 0.091, "cells": 128, "mean_from_the_stack_with_no_layer": -0.088}, "r2SCAN": {"vacuum_step_hafnia_less_silica_eV": -0.82, "slab_gap_eV": 4.35, "highest_filled_state_shares": {"O": 0.95, "Si": 0.0, "Hf": 0.04, "Mg": 0.01}, "lowest_empty_state_shares": {"O": 0.55, "Si": 0.04, "Hf": 0.28, "Mg": 0.13}, "threshold_shift_V": -0.837, "largest_force_left_eV_per_angstrom": 0.102, "dopants": {"Mg": {"effective_coordination_number": 4.12, "oxygen_bond_angstrom": 2.013, "share_of_its_oxygens_on_Si": 0.54, "share_of_its_oxygens_on_Hf": 0.57}}, "Si_O_Si_bridges": 38, "oxygens_on_one_Si": 20, "O_O_bonds": 0}, "structure_from_the_learned_potentials": {"cell_angstrom": [10.5, 10.5, 29.0], "elements": "O O O O O O O O Si O Si O O O Si O Si O O Si O Si O O Si Si Si O O O Si O O O Si O Si O O O Si O O O O O O O O Si Si Si Si O Si O O O O Si O O Si O Si O Si O O O Si Si Hf O O Hf Hf O O O O Hf O O O O O Hf O Hf O O O O Hf O O Hf O Hf O Hf O O O O O O Hf O O O O Hf Hf Hf O Hf O O Hf O O O Hf O Hf O O O Hf Hf O O Hf O Hf O O O Hf O Hf O O O Mg Mg O Mg O Mg Mg Mg Mg Mg O Mg Mg O Mg O O Mg O O O O", "tags": "001010101101101100101000000111100101010101101000101000101111001110101011212122221212212111121121211212122211222212112122112122122122112111121211111111111111111111111111", "positions_angstrom": [[5.346, 7.885, 5.609], [6.791, 5.822, 6.01], [6.682, 8.699, 9.587], [0.037, 2.566, 6.825], [6.513, 8.617, 15.367], [3.437, 4.273, 8.244], [7.464, 7.576, 13.096], [1.665, 0.792, 5.857], [3.701, 8.863, 11.36], [6.038, 0.648, 10.32], [1.586, 2.216, 6.619], [7.301, 4.888, 10.067], [0.336, 9.678, 10.661], [2.336, 8.826, 7.356], [7.16, 10.271, 9.458], [1.815, 3.492, 10.114], [7.77, 0.373, 6.458], [4.191, 5.452, 5.986], [8.015, 5.005, 12.614], [1.474, 7.513, 7.832], [6.781, 10.224, 13.352], [8.383, 5.905, 6.279], [7.542, 0.557, 8.054], [5.347, 9.317, 7.806], [9.937, 8.491, 6.069], [5.214, 8.133, 8.92], [2.143, 9.734, 5.994], [0.17, 3.829, 12.207], [4.633, 8.663, 12.62], [4.127, 8.002, 10.043], [9.924, 0.451, 11.07], [5.153, 6.782, 8.005], [8.458, 3.424, 8.145], [4.802, 1.531, 12.461], [2.932, 2.97, 9.059], [3.548, 10.398, 10.815], [5.375, 6.476, 6.408], [0.893, 9.409, 15.497], [8.534, 5.994, 7.904], [2.242, 8.314, 11.788], [9.028, 3.075, 6.647], [9.728, 0.823, 12.646], [9.93, 4.572, 9.817], [8.937, 9.77, 6.159], [10.428, 7.169, 11.66], [9.098, 7.178, 5.533], [3.725, 9.862, 5.553], [1.899, 6.135, 7.052], [8.393, 0.034, 10.527], [8.52, 4.809, 9.015], [7.392, 8.916, 14.023], [2.922, 4.879, 6.813], [5.168, 9.394, 6.177], [10.449, 7.977, 7.524], [2.348, 10.08, 15.726], [0.84, 8.941, 5.29], [5.501, 4.41, 12.017], [10.327, 1.868, 10.356], [3.192, 9.972, 17.207], [0.278, 3.432, 10.626], [6.382, 10.398, 5.744], [2.355, 1.893, 8.006], [0.887, 8.123, 10.858], [4.118, 2.334, 9.939], [8.665, 2.361, 16.364], [8.192, 1.866, 5.95], [4.572, 1.134, 10.9], [2.261, 3.598, 6.022], [1.457, 7.467, 9.45], [8.988, 4.465, 5.795], [7.948, 6.167, 13.708], [6.994, 4.24, 11.547], [3.938, 2.4, 23.285], [1.918, 1.155, 15.424], [2.65, 4.153, 23.655], [2.3, 5.794, 15.899], [1.273, 4.152, 22.185], [0.151, 9.402, 21.888], [7.931, 5.895, 21.694], [7.925, 9.397, 21.694], [4.744, 1.13, 15.701], [3.935, 9.4, 23.285], [8.865, 7.77, 17.124], [5.404, 5.901, 21.887], [5.089, 7.65, 23.706], [7.124, 4.076, 19.902], [2.677, 9.4, 21.702], [3.091, 2.577, 16.186], [7.198, 5.793, 15.108], [8.868, 5.79, 16.468], [6.717, 0.704, 20.097], [7.895, 7.649, 23.646], [9.899, 2.628, 19.023], [4.039, 6.713, 15.63], [1.272, 7.653, 22.186], [6.657, 7.599, 20.056], [2.644, 0.65, 23.656], [2.697, 9.417, 19.48], [1.445, 7.582, 20.087], [3.941, 5.9, 23.283], [9.389, 3.821, 16.526], [6.524, 4.152, 22.18], [6.668, 9.833, 17.847], [10.336, 7.653, 23.71], [5.091, 4.151, 23.707], [2.647, 7.653, 23.658], [3.328, 9.506, 14.618], [1.711, 4.148, 19.973], [9.184, 9.4, 23.277], [2.681, 5.904, 21.701], [0.153, 2.402, 21.889], [5.4, 9.402, 21.89], [4.521, 2.544, 17.828], [9.186, 2.401, 23.278], [5.005, 0.495, 17.589], [0.303, 0.847, 18.464], [5.087, 0.651, 23.709], [3.135, 2.617, 19.58], [7.894, 0.653, 23.642], [10.334, 0.651, 23.706], [0.211, 7.457, 18.333], [6.96, 5.735, 17.715], [7.897, 4.153, 23.655], [3.553, 3.89, 14.788], [6.517, 0.652, 22.177], [7.927, 2.409, 21.694], [7.667, 9.355, 19.608], [0.156, 5.903, 21.893], [10.338, 4.15, 23.708], [1.468, 0.634, 20.128], [1.27, 0.652, 22.184], [9.185, 5.899, 23.28], [1.93, 2.098, 18.064], [4.247, 4.449, 19.413], [6.52, 7.652, 22.176], [3.957, 7.876, 19.439], [3.088, 6.105, 19.656], [9.559, 0.968, 16.684], [3.99, 0.561, 19.412], [2.679, 2.398, 21.703], [7.936, 6.097, 19.551], [5.401, 2.402, 21.889], [8.067, 2.185, 19.572], [9.09, 0.267, 19.358], [8.509, 2.136, 14.765], [2.106, 6.339, 17.953], [3.417, 7.709, 13.925], [4.51, 3.376, 13.214], [0.92, 9.37, 18.277], [8.027, 9.379, 16.491], [0.339, 6.555, 16.374], [5.875, 4.035, 18.289], [10.068, 0.367, 14.706], [4.896, 10.445, 13.964], [0.055, 7.817, 14.834], [0.546, 4.044, 18.26], [7.647, 2.759, 11.734], [5.882, 6.887, 16.139], [7.212, 0.942, 12.002], [7.43, 2.378, 17.525], [0.384, 5.737, 12.837], [9.657, 5.562, 18.529], [9.473, 6.194, 14.296], [9.142, 2.832, 13.046], [1.759, 4.044, 16.628], [8.896, 9.227, 14.637], [9.142, 7.836, 19.66], [1.711, 6.579, 14.105]]}, "structure_after_r2SCAN": {"cell_angstrom": [10.5, 10.5, 29.0], "elements": "O O O O O O O O Si O Si O O O Si O Si O O Si O Si O O Si Si Si O O O Si O O O Si O Si O O O Si O O O O O O O O Si Si Si Si O Si O O O O Si O O Si O Si O Si O O O Si Si Hf O O Hf Hf O O O O Hf O O O O O Hf O Hf O O O O Hf O O Hf O Hf O Hf O O O O O O Hf O O O O Hf Hf Hf O Hf O O Hf O O O Hf O Hf O O O Hf Hf O O Hf O Hf O O O Hf O Hf O O O Mg Mg O Mg O Mg Mg Mg Mg Mg O Mg Mg O Mg O O Mg O O O O", "tags": "001010101101101100101000000111100101010101101000101000101111001110101011212122221212212111121121211212122211222212112122112122122122112111121211111111111111111111111111", "positions_angstrom": [[5.346, 7.885, 5.609], [6.791, 5.822, 6.01], [6.674, 8.679, 9.589], [0.037, 2.566, 6.825], [6.436, 8.539, 15.128], [3.437, 4.273, 8.244], [7.444, 7.516, 12.848], [1.665, 0.792, 5.857], [3.688, 8.855, 11.322], [6.033, 0.632, 10.279], [1.586, 2.216, 6.619], [7.252, 4.934, 9.993], [0.351, 9.715, 10.609], [2.336, 8.826, 7.356], [7.15, 10.253, 9.442], [1.808, 3.503, 10.096], [7.77, 0.373, 6.458], [4.191, 5.452, 5.986], [8.037, 4.922, 12.498], [1.474, 7.513, 7.832], [6.745, 10.157, 13.159], [8.383, 5.905, 6.279], [7.542, 0.557, 8.054], [5.347, 9.317, 7.806], [9.937, 8.491, 6.069], [5.214, 8.133, 8.92], [2.143, 9.734, 5.994], [0.16, 3.787, 12.172], [4.655, 8.559, 12.528], [4.064, 8.026, 9.974], [9.909, 0.468, 11.005], [5.153, 6.782, 8.005], [8.458, 3.424, 8.145], [4.857, 1.538, 12.426], [2.932, 2.97, 9.059], [3.549, 10.41, 10.836], [5.375, 6.476, 6.408], [0.854, 9.417, 15.25], [8.534, 5.994, 7.904], [2.22, 8.343, 11.757], [9.028, 3.075, 6.647], [9.672, 0.862, 12.569], [9.915, 4.584, 9.832], [8.937, 9.77, 6.159], [10.386, 7.249, 11.662], [9.098, 7.178, 5.533], [3.725, 9.862, 5.553], [1.899, 6.135, 7.052], [8.397, 0.015, 10.482], [8.52, 4.809, 9.015], [7.337, 8.835, 13.799], [2.922, 4.879, 6.813], [5.168, 9.394, 6.177], [10.449, 7.977, 7.524], [2.308, 10.089, 15.502], [0.84, 8.941, 5.29], [5.502, 4.407, 11.982], [10.325, 1.866, 10.272], [3.122, 10.036, 16.996], [0.272, 3.412, 10.594], [6.382, 10.398, 5.744], [2.355, 1.893, 8.006], [0.87, 8.159, 10.832], [4.121, 2.333, 9.925], [8.489, 2.383, 16.093], [8.192, 1.866, 5.95], [4.589, 1.134, 10.88], [2.261, 3.598, 6.022], [1.43, 7.455, 9.448], [8.988, 4.465, 5.795], [7.913, 6.138, 13.53], [6.963, 4.218, 11.435], [3.914, 2.393, 23.027], [1.891, 1.153, 15.168], [2.625, 4.146, 23.397], [2.195, 5.752, 15.718], [1.249, 4.145, 21.927], [0.126, 9.395, 21.63], [7.906, 5.888, 21.436], [7.901, 9.39, 21.436], [4.71, 1.139, 15.5], [3.911, 9.393, 23.027], [8.676, 7.773, 17.108], [5.38, 5.894, 21.629], [5.065, 7.643, 23.448], [7.083, 4.064, 19.659], [2.652, 9.393, 21.444], [2.994, 2.58, 16.007], [7.126, 5.805, 14.905], [8.808, 5.817, 16.262], [6.701, 0.678, 19.838], [7.87, 7.642, 23.388], [9.851, 2.635, 18.744], [3.944, 6.697, 15.554], [1.248, 7.646, 21.929], [6.611, 7.603, 19.789], [2.62, 0.643, 23.398], [2.646, 9.425, 19.214], [1.436, 7.598, 19.841], [3.916, 5.893, 23.025], [9.181, 3.852, 16.226], [6.5, 4.145, 21.922], [6.605, 9.833, 17.601], [10.311, 7.646, 23.452], [5.067, 4.144, 23.449], [2.622, 7.646, 23.4], [3.306, 9.482, 14.435], [1.662, 4.121, 19.768], [9.159, 9.393, 23.02], [2.656, 5.897, 21.443], [0.129, 2.396, 21.631], [5.375, 9.396, 21.632], [4.454, 2.564, 17.611], [9.161, 2.394, 23.02], [4.981, 0.534, 17.389], [0.258, 0.869, 18.165], [5.062, 0.645, 23.451], [3.095, 2.613, 19.366], [7.869, 0.646, 23.384], [10.309, 0.644, 23.448], [0.132, 7.459, 18.174], [6.872, 5.711, 17.485], [7.872, 4.147, 23.397], [3.579, 3.964, 14.726], [6.492, 0.645, 21.919], [7.903, 2.402, 21.436], [7.664, 9.323, 19.335], [0.132, 5.896, 21.636], [10.314, 4.143, 23.45], [1.405, 0.653, 19.845], [1.246, 0.645, 21.927], [9.161, 5.892, 23.022], [1.889, 2.163, 17.826], [4.206, 4.448, 19.212], [6.495, 7.645, 21.918], [3.878, 7.864, 19.049], [3.044, 6.098, 19.414], [9.523, 1.078, 16.355], [3.944, 0.572, 19.195], [2.654, 2.391, 21.445], [7.878, 6.093, 19.303], [5.377, 2.396, 21.631], [8.031, 2.175, 19.321], [9.054, 0.255, 19.016], [8.13, 2.186, 14.53], [1.916, 6.115, 17.792], [3.417, 7.656, 13.828], [4.617, 3.343, 13.245], [0.862, 9.362, 18.019], [7.914, 9.304, 16.258], [0.245, 6.684, 16.173], [5.821, 4.031, 18.054], [10.048, 0.302, 14.512], [4.901, 10.417, 13.86], [0.063, 7.822, 14.524], [0.527, 4.076, 18.048], [7.644, 2.752, 11.527], [5.807, 6.842, 16.003], [7.243, 0.976, 11.973], [7.319, 2.335, 17.313], [0.351, 5.705, 12.694], [9.586, 5.538, 18.285], [9.427, 6.186, 14.131], [9.039, 2.932, 12.967], [1.508, 3.974, 16.235], [8.838, 9.152, 14.443], [9.142, 7.785, 19.564], [1.68, 6.548, 13.926]]}, "run_times": ["melt and quench of 2 cells with the learned potential PET-MAD, 64 runs (168 atoms): 2,048 to 5,435 s each on 4 vCPUs (AMD EPYC, Intel Xeon).", "r²SCAN relaxation, 128 runs (168 atoms): 111 to 1,016 s each on 16 vCPUs (AMD EPYC, Intel Xeon).", "HSE06 single point, 4 runs (168 atoms): 385 to 671 s each on 16 vCPUs (AMD EPYC, Intel Xeon)."]}